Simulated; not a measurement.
{"formula": "BaAl2H8", "space_group": "R-3m", "property": "Bader charges", "method": {"name": "r²SCAN, with Bader's analysis of the density", "program": "our DFT code", "known_error": "In our tests on over 100 crystals, our DFT code's and VASP's mean charges of an element differed by 0.01 e in the median, and by about 0.3 e at most, in perchlorates, where our DFT code's match a calculation with all the electrons."}, "notes": ["A Bader charge is not an oxidation state: in a salt it's usually smaller, and in an alloy it also counts how the atoms share the space.", "Our own script averages the atoms' charges, and gives any maximum of the density on a bond between two like atoms of a non-metal or metalloid to those atoms.", "The remaining notes are on the crystal's structure and ground state.", "The gap in r²SCAN is typically 20 to 30% too narrow, by our tests."], "values": {"mean_charges_e": {"Ba": 1.55, "Al": 2.28, "H": -0.76}, "mean_basin_volumes_Å3": {"Ba": 26.2, "Al": 5.8, "H": 13.2}}, "structure": {"cell": {"a": 5.182, "c": 18.701}, "sites": [["Ba", "3a", 0, 0, 0], ["Al", "6c", 0, 0, 0.2274], ["H", "6c", 0, 0, 0.1412], ["H", "18h", 0.1677, 0.8323, 0.404]], "relaxed_in": "r²SCAN", "starting_structure": "a calculated one from the Alexandria database"}, "ground_state": {"method": "r²SCAN", "program": "our DFT code", "energy_above_hull_meV_per_atom": 39, "magnetic_order": "none"}, "run_times": {"this_property": ["Our DFT code, r²SCAN single point with Bader charges (11 atoms, 245 k-points): 10 s on 4 vCPUs (Intel Xeon)."]}}